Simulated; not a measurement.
{"material": "amorphous SiO₂/largely crystalline HfO₂ with an oxide layer of 50% Gd and 50% Sc, at 3.6×10¹⁴ cations/cm²", "family": "thinner and thicker dipole layers between amorphous silica and largely crystalline hafnia", "design": {"dopant": "Gd", "codopant": "Sc", "share": 50, "cations": 4}, "added_cations_1e14_per_cm2": {"Gd": 1.81, "Sc": 1.81}, "method": "Learned potentials made this structure. NEP89 quenched the two films, and PET-MAD relaxed them, and then, with every mass set to 25 u, melted the middle of the stack at 5000 K, held it at 3200 K for 4.5 ps, cooled it to 1400 K in 9 ps and then to 100 K, and relaxed it. r²SCAN in VASP at 420 eV (PAW, Γ point, dipole correction) then relaxed it for up to 12 steps, towards 0.12 eV/Å. Atoms tagged 0 stayed where the potentials put them, and those tagged 2 moved as one body. A threshold shift is the vacuum step of a blank, which is the same stack with a layer of HfO₂, less this stack's. The learned potential is poor for open 4f shells, so it melted Y in place of Gd, and only the DFT relaxation tells the two apart. There Gd is trivalent, with its 4f electrons held in the core, so their levels are left out of the gap. Our DFT code has no PAW file of Eu, Gd or Yb with 4f in the core, so VASP calculated these cells. The undoped ones are our DFT code's. The blank's layer has as many cations as this one. What HSE06 adds to the blank is taken from a blank with eight. No cell was tested for whether bonds still join the silica to the hafnia.", "check_against_measurements": "At this dose the method failed its check. With La, Al and Y, mean shifts from the blank were 0.165 V off, where predicting no shift gives 0.166, though the three came out in the measured order. From the stack with no layer, which wasn't the check's zero, they were 0.05 V off. The measured values were interpolated or scaled from other doses, and the other elements and quantities are unchecked at this one. Measured with Gd alone, in other stacks: about −0.35 V from a cap of unknown dose, though +0.11 V without the gate's silicon overlayer (Caraveo-Frescas et al., Applied Physics Letters, 2012). Measured with Sc alone, in other stacks: −0.05 V for a whole film of its oxide, with fixed charge taken out (Adachi et al., ECS Transactions 11(4), 157, 2007).", "limits": "There is no silicon channel, gate metal or fixed charge, and the layer was put at the interface by hand. The potentials have no explicit long-range electrostatics. PET-MAD's energies favour large dipoles more than r²SCAN's do, so it probably exaggerates differences between layers. The slab's free faces can set its gap. The melt's height is fixed by an assumed volume for each oxide, which the added thickness mostly repeats.", "note": "This is one small glass. Its step scatters from glass to glass by 0.6 to 1.2 V, depending on the layer, so only the mean of many is a prediction. A state's shares are of its weight inside VASP's PAW spheres, and another division would give other shares.", "zero_of_the_shifts": "The blank only adds HfO₂ to HfO₂, which should shift nothing, yet its vacuum step lies 0.21 ± 0.05 V from that of the stack with no layer, for an unknown cause. So the zero of these shifts is unsure by about that much, and those from the blank were mostly more negative than the measured ones. This layer's mean shift is negative from the blank and positive from the stack with no layer, so the calculation doesn't show which way it moves a threshold.", "threshold_shift_of_all_cells_V": {"mean": -0.132, "standard_error": 0.083, "cells": 128, "mean_from_the_stack_with_no_layer": 0.081}, "r2SCAN": {"vacuum_step_hafnia_less_silica_eV": -1.466, "slab_gap_eV": 4.282, "highest_filled_state_shares": {"O": 0.93, "Si": 0.0, "Hf": 0.06, "Gd": 0.0, "Sc": 0.01}, "lowest_empty_state_shares": {"O": 0.16, "Si": 0.0, "Hf": 0.74, "Gd": 0.05, "Sc": 0.05}, "threshold_shift_V": 0.294, "largest_force_left_eV_per_angstrom": 0.234, "dopants": {"Gd": {"effective_coordination_number": 5.67, "oxygen_bond_angstrom": 2.341, "share_of_its_oxygens_on_Si": 0.08, "share_of_its_oxygens_on_Hf": 1.0}, "Sc": {"effective_coordination_number": 4.42, "oxygen_bond_angstrom": 2.013, "share_of_its_oxygens_on_Si": 0.22, "share_of_its_oxygens_on_Hf": 0.78}}, "Si_O_Si_bridges": 45, "oxygens_on_one_Si": 6, "O_O_bonds": 0}, "structure_from_the_learned_potentials": {"cell_angstrom": [10.5, 10.5, 28.0], "elements": "O Si O Si O O O Si O O Si Si O O Si Si O Si O Si O O O O O O Si O O Si Si O Si O O O O O O O O O Si O Si Si Si Si O O O O O O O O Si Si O O O O Si Si O O Si O O O O Si O O Hf O Hf O O O O O O O Hf Hf O Hf O O O O O O O O O O O Hf O Hf O O O Hf Hf O Hf O Hf O O O O Hf O O O O O Hf Hf Hf O Hf O Hf O O O O O Hf Hf O Hf Hf Hf O Hf O Hf O O O Gd Gd Sc O O O O Sc", "tags": "1001101011100111000101100011100111001000000110010111100010001011001111101211211111111112221221112222222121112221222121212221111122212112222111221111111111", "positions_angstrom": [[6.631, 1.522, 12.408], [8.084, 5.656, 6.693], [2.458, 1.23, 7.889], [2.382, 1.618, 11.144], [4.049, 6.089, 10.01], [4.621, 7.228, 5.598], [2.567, 2.774, 9.961], [8.967, 0.831, 7.277], [3.954, 7.451, 12.212], [5.874, 8.048, 10.463], [3.274, 3.751, 12.812], [7.81, 8.662, 6.894], [7.625, 8.585, 8.528], [8.489, 6.363, 10.9], [3.113, 6.418, 11.298], [6.601, 9.19, 9.621], [8.011, 5.58, 8.321], [2.859, 3.557, 5.86], [8.404, 7.239, 6.366], [8.052, 6.639, 12.448], [5.014, 1.647, 7.336], [8.518, 8.144, 12.73], [8.754, 1.794, 10.861], [6.356, 9.006, 6.262], [0.539, 3.223, 8.057], [4.599, 8.04, 8.061], [6.02, 2.758, 11.382], [9.491, 4.196, 10.02], [6.429, 6.594, 12.568], [5.016, 5.669, 6.012], [3.93, 6.607, 8.488], [7.396, 10.119, 10.67], [1.225, 7.394, 9.298], [2.758, 5.086, 12.09], [9.648, 1.973, 6.329], [4.716, 5.544, 7.59], [1.088, 0.828, 10.565], [10.43, 6.488, 9.045], [6.643, 5.344, 5.928], [5.637, 10.237, 8.851], [2.336, 6.854, 8.245], [2.965, 3.714, 7.471], [6.07, 1.26, 8.483], [7.236, 3.827, 11.371], [5.532, 7.833, 12.042], [10.417, 3.417, 6.539], [4.815, 8.59, 6.532], [9.636, 9.256, 12.564], [9.85, 0.458, 8.572], [9.924, 9.481, 10.989], [8.763, 0.122, 12.953], [2.202, 2.565, 12.494], [1.747, 7.127, 10.817], [3.967, 4.629, 5.265], [7.546, 1.38, 7.835], [0.984, 8.976, 9.137], [7.913, 0.702, 11.698], [3.644, 0.997, 6.747], [3.87, 9.921, 6.317], [9.304, 4.615, 6.308], [4.725, 3.318, 12.146], [1.226, 3.705, 5.556], [9.092, 5.703, 9.55], [8.83, 3.382, 11.234], [8.76, 9.914, 6.489], [3.258, 1.998, 5.5], [0.199, 10.239, 9.771], [5.758, 9.186, 12.842], [5.879, 2.156, 9.87], [9.595, 3.529, 12.629], [0.389, 8.991, 13.526], [2.073, 2.758, 8.424], [9.042, 2.018, 14.814], [3.187, 9.129, 20.913], [10.198, 3.601, 18.155], [0.22, 7.854, 16.79], [1.435, 8.014, 21.199], [1.417, 7.923, 19.123], [3.172, 3.09, 16.802], [8.009, 10.476, 15.892], [1.15, 10.143, 15.856], [8.432, 7.829, 18.971], [3.626, 5.639, 16.848], [1.394, 2.885, 19.128], [3.069, 2.073, 18.448], [3.069, 6.712, 18.4], [6.38, 10.443, 18.162], [10.186, 0.101, 22.301], [8.434, 4.199, 22.728], [4.933, 4.198, 22.735], [10.462, 4.307, 15.923], [8.437, 1.393, 22.676], [1.437, 9.453, 22.725], [2.845, 8.213, 17.05], [6.221, 4.987, 17.674], [1.261, 5.396, 18.045], [10.185, 9.129, 20.912], [8.434, 9.451, 22.727], [4.935, 6.642, 22.678], [3.187, 5.349, 22.304], [10.182, 1.352, 20.717], [3.187, 0.098, 22.304], [1.432, 6.643, 22.67], [8.501, 2.661, 18.962], [1.431, 1.394, 22.674], [9.943, 0.67, 15.982], [10.205, 6.788, 18.42], [1.733, 6.311, 14.806], [6.685, 0.099, 22.304], [3.188, 3.879, 20.913], [8.434, 2.763, 21.202], [5.237, 0.496, 14.92], [6.681, 3.88, 20.914], [3.187, 1.352, 20.722], [4.936, 9.45, 22.731], [9.018, 4.045, 14.441], [6.68, 6.603, 20.722], [6.532, 7.992, 16.975], [6.683, 9.13, 20.912], [2.988, 0.18, 17.906], [10.185, 6.601, 20.717], [8.434, 8.014, 21.201], [6.684, 5.348, 22.306], [1.577, 8.247, 14.98], [3.368, 9.044, 14.638], [7.003, 1.496, 14.883], [4.918, 2.6, 19.076], [1.284, 9.521, 17.78], [1.438, 4.201, 22.727], [3.186, 6.602, 20.72], [4.939, 1.393, 22.68], [0.165, 2.052, 17.069], [8.436, 6.64, 22.671], [2.004, 4.739, 15.911], [6.675, 6.635, 18.477], [10.186, 3.877, 20.912], [4.935, 8.012, 21.203], [1.437, 2.763, 21.2], [10.186, 5.349, 22.301], [8.994, 5.284, 18.18], [6.694, 1.836, 18.566], [9.849, 10.152, 17.836], [4.934, 2.762, 21.204], [6.684, 1.354, 20.72], [8.668, 5.806, 13.654], [6.34, 2.226, 16.656], [5.196, 4.084, 16.061], [4.697, 9.456, 16.548], [7.919, 9.355, 17.577], [6.999, 3.575, 14.633], [3.396, 4.026, 14.408], [3.524, 0.587, 11.597], [4.864, 7.462, 19.005], [4.24, 10.26, 13.297]]}, "structure_after_r2SCAN": {"cell_angstrom": [10.5, 10.5, 28.0], "elements": "O Si O Si O O O Si O O Si Si O O Si Si O Si O Si O O O O O O Si O O Si Si O Si O O O O O O O O O Si O Si Si Si Si O O O O O O O O Si Si O O O O Si Si O O Si O O O O Si O O Hf O Hf O O O O O O O Hf Hf O Hf O O O O O O O O O O O Hf O Hf O O O Hf Hf O Hf O Hf O O O O Hf O O O O O Hf Hf Hf O Hf O Hf O O O O O Hf Hf O Hf Hf Hf O Hf O Hf O O O Gd Gd Sc O O O O Sc", "tags": "1001101011100111000101100011100111001000000110010111100010001011001111101211211111111112221221112222222121112221222121212221111122212112222111221111111111", "positions_angstrom": [[6.634, 1.563, 12.406], [8.084, 5.656, 6.693], [2.458, 1.23, 7.889], [2.362, 1.61, 11.105], [4.053, 6.09, 10.006], [4.621, 7.228, 5.598], [2.533, 2.79, 9.961], [8.967, 0.831, 7.277], [3.933, 7.414, 12.219], [5.866, 8.076, 10.482], [3.23, 3.747, 12.77], [7.81, 8.662, 6.894], [7.625, 8.585, 8.528], [8.481, 6.366, 10.888], [3.096, 6.406, 11.281], [6.607, 9.203, 9.631], [8.011, 5.58, 8.321], [2.859, 3.557, 5.86], [8.404, 7.239, 6.366], [8.012, 6.684, 12.414], [5.014, 1.647, 7.336], [8.396, 8.218, 12.639], [8.759, 1.835, 10.875], [6.356, 9.006, 6.262], [0.539, 3.223, 8.057], [4.599, 8.04, 8.061], [6.005, 2.788, 11.358], [9.487, 4.202, 9.983], [6.395, 6.591, 12.553], [5.016, 5.669, 6.012], [3.93, 6.607, 8.488], [7.37, 10.169, 10.674], [1.223, 7.398, 9.29], [2.7, 5.05, 12.008], [9.648, 1.973, 6.329], [4.716, 5.544, 7.59], [1.052, 0.817, 10.581], [10.43, 6.488, 9.045], [6.643, 5.344, 5.928], [5.637, 10.237, 8.851], [2.336, 6.854, 8.245], [2.965, 3.714, 7.471], [6.07, 1.26, 8.483], [7.22, 3.859, 11.35], [5.498, 7.843, 12.054], [10.417, 3.417, 6.539], [4.815, 8.59, 6.532], [9.595, 9.242, 12.469], [9.85, 0.458, 8.572], [9.851, 9.458, 10.897], [8.831, 0.148, 12.914], [2.199, 2.512, 12.488], [1.746, 7.14, 10.805], [3.967, 4.629, 5.265], [7.546, 1.38, 7.835], [0.984, 8.976, 9.137], [7.924, 0.734, 11.7], [3.644, 0.997, 6.747], [3.87, 9.921, 6.317], [9.304, 4.615, 6.308], [4.699, 3.318, 12.129], [1.226, 3.705, 5.556], [9.091, 5.712, 9.541], [8.821, 3.426, 11.214], [8.76, 9.914, 6.489], [3.258, 1.998, 5.5], [0.189, 10.234, 9.751], [5.698, 9.195, 12.87], [5.875, 2.169, 9.858], [9.582, 3.666, 12.596], [0.366, 8.905, 13.361], [2.073, 2.758, 8.424], [8.856, 2.133, 14.647], [2.993, 9.338, 20.739], [10.021, 3.713, 18.006], [0.078, 7.936, 16.608], [1.24, 8.224, 21.024], [1.219, 8.118, 18.96], [2.996, 3.238, 16.713], [7.796, 10.618, 15.713], [0.964, 10.244, 15.653], [8.237, 7.968, 18.813], [3.486, 5.8, 16.771], [1.218, 3.037, 18.955], [2.896, 2.204, 18.331], [2.865, 6.886, 18.274], [6.24, 10.617, 18.026], [9.991, 0.311, 22.127], [8.24, 4.409, 22.553], [4.738, 4.408, 22.561], [10.389, 4.361, 15.857], [8.242, 1.603, 22.502], [1.243, 9.663, 22.551], [2.637, 8.35, 16.888], [6.066, 5.138, 17.66], [1.129, 5.588, 17.935], [9.99, 9.339, 20.738], [8.239, 9.661, 22.553], [4.74, 6.851, 22.504], [2.992, 5.558, 22.129], [9.988, 1.561, 20.542], [2.993, 0.308, 22.13], [1.238, 6.853, 22.496], [8.3, 2.856, 18.837], [1.236, 1.604, 22.5], [9.739, 0.743, 15.761], [10.034, 6.932, 18.258], [1.667, 6.371, 14.653], [6.491, 0.309, 22.129], [2.993, 4.089, 20.738], [8.239, 2.973, 21.027], [5.076, 0.674, 14.802], [6.487, 4.09, 20.74], [2.992, 1.562, 20.547], [4.741, 9.66, 22.556], [8.94, 4.149, 14.388], [6.485, 6.812, 20.547], [6.336, 8.118, 16.804], [6.488, 9.34, 20.737], [2.776, 0.334, 17.758], [9.99, 6.811, 20.543], [8.239, 8.224, 21.027], [6.489, 5.558, 22.131], [1.494, 8.287, 14.89], [3.262, 9.136, 14.532], [6.822, 1.681, 14.774], [4.737, 2.766, 18.921], [1.1, 9.667, 17.579], [1.243, 4.411, 22.553], [2.992, 6.812, 20.546], [4.744, 1.602, 22.506], [-0.199, 2.094, 16.971], [8.242, 6.85, 22.497], [1.905, 4.861, 15.839], [6.46, 6.837, 18.36], [9.992, 4.087, 20.738], [4.74, 8.222, 21.028], [1.242, 2.973, 21.026], [9.992, 5.559, 22.126], [8.882, 5.414, 17.972], [6.519, 2.006, 18.434], [9.662, 10.194, 17.608], [4.74, 2.972, 21.03], [6.489, 1.564, 20.546], [8.669, 5.922, 13.642], [6.185, 2.399, 16.538], [5.095, 4.283, 15.966], [4.526, 9.605, 16.446], [7.731, 9.477, 17.378], [6.907, 3.756, 14.54], [3.31, 4.101, 14.344], [3.538, 0.594, 11.461], [4.662, 7.695, 18.853], [4.165, 10.315, 13.213]]}, "run_times": ["melt and quench of 2 cells with the learned potential PET-MAD, 64 runs (154 atoms): 2,725 to 5,747 s each on 4 vCPUs (AMD EPYC, Intel Xeon).", "r²SCAN relaxation in VASP, 128 runs (154 atoms): 889 to 4,118 s each on 16 vCPUs (AMD EPYC, Intel Xeon).", "HSE06 single point in VASP, 4 runs (154 atoms): 1,072 to 1,148 s each on 16 vCPUs (AMD EPYC, Intel Xeon)."]}